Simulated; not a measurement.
{"material": "Fd-3m ZnGa₂O₄(100) on P-6m2 WN(10-12)", "what": "A dielectric film's permittivity, and the inverse capacitance of its ideal interface, calculated in r²SCAN+rVV10", "check_against_measurements": "The interface capacitance from this method failed its check against measurements, so it is only an ideal, abrupt interface's and shouldn't be taken for a real device's. On six measured capacitors it did worse than guessing, being about 60 m²/F too low for two of amorphous Al₂O₃, for which sapphire stood in, and from 7 too low to 9 too high for the others. The permittivities were far better than guessing, but also missed the bars that were set beforehand: the static one through a few crystals with soft modes, and the electronic one narrowly.", "cell": {"method": "Both lattices are from r²SCAN+rVV10 in VASP, and the electrode is strained to fit the film. This is the pair's smallest fit, whose faces needn't be those that would grow. The learned potential PET-MAD, with D3's dispersion, relaxed 56 placings and chose the endings and how the two lie. r²SCAN+rVV10 in our DFT code then relaxed the stack to 0.01 eV/Å, within any symmetry that it nearly had, and with the electrode's last 3 Å held where that potential left it. The DFT runs have no spin. It wasn't searched for unstable modes, and nothing tests whether the two would react.", "film": {"bulk_lattice_lengths_A": [8.322, 8.322, 8.322], "atoms": 77, "thickness_between_outer_atoms_A": 23.4, "plane_at_the_interface_before_relaxing": "2 O and 1 Ga"}, "electrode": {"bulk_lattice_lengths_A": [2.845, 2.845, 2.888], "atoms": 32, "thickness_between_outer_atoms_A": 9.1, "plane_at_the_interface_before_relaxing": "2 W", "strain_in_the_plane": "+3.4% and +3.0%"}, "shortest_distance_across": "1.86 Å, from the electrode's W to the film's O"}, "definitions": "The permittivity is along the film's normal. For a film of thickness t, 1/C per area is t/(ε ε₀) plus this one interface's inverse capacitance, and a capacitor's other interface adds its own. t counts from where the film would begin if all its atoms had the density of its middle, and each Å by which that plane is moved into the film adds 11.29/ε m²/F. A negative value only means that the film acts thinner than t. The added oxide thickness is the same quantity in Å of SiO₂. The electrode's imperfect screening is included. A small part of that, the Fermi level's rise within its bands, was worked out from its levels outside the program. Here t counts from 1.24 Å above the electrode's highest atom. Our DFT code's own output counts t from the input's dielectric_boundary, midway between the two sides, and lacks that small part, so it prints another value.", "with_relaxed_ions": {"method": "r²SCAN+rVV10, on 5×5 k-points with 0.15 eV of Gaussian smearing. A charged sheet over the film draws in 3×10¹² holes per cm², and the values come from a straight line through the potential's change in the film. The ions relax in its field, at 0 K, with the film free along its normal and in shear but clamped in its plane. Constant forces cancel those that the first relaxation left. Electrons were tried first, with frozen ions, and gave no value.", "program": "Our DFT code (PAW, 500 eV)", "known_error": "The permittivity was a median of 4% from measurements at room temperature, on 39 crystals, but four of the five measured above 30 came out 18 to 110% too high. The inverse capacitance failed its check, and in trials on about 40 stacks a thicker film, a tighter relaxation or an electrode's finer k-mesh moved it by up to 0.8 m²/F, but for one that then fell into another structure.", "warnings": ["Some of these results are doubtful; see the notes after them."], "errors_from_the_lines_bend_and_any_leak_alone": {"permittivity": 0.1, "inverse_capacitance_m2_per_F": 0.2}, "static_permittivity": 10.5, "inverse_interface_capacitance_m2_per_F": 0.4, "added_oxide_thickness_A": 0.1, "notes_on_the_results": {"warnings": ["The gate stack's results may be far off because 0.6% of the carriers leaked into the film. Try fewer carriers or a smaller smearing width. If the film atoms closest to the channel are conducting, move dielectric_boundary past them.", "The gate stack's results may be inaccurate because the permittivity varies by 1.3% near the middle of the film. Use a thicker film of one material."]}}, "with_frozen_ions": {"method": "r²SCAN+rVV10, on 5×5 k-points with 0.15 eV of Gaussian smearing. A charged sheet over the film draws in 3×10¹² holes per cm², and the values come from a straight line through the potential's change in the film. The ions are frozen. Electrons were tried first, with frozen ions, and gave no value.", "program": "Our DFT code (PAW, 500 eV)", "known_error": "The permittivity was 5% too high on average, against 36 measured crystals. This inverse capacitance wasn't compared with measurements. A k-mesh twice as fine moved it by up to 0.3 m²/F on ten electrodes. VASP repeated it within 0.5 on five of the six stacks that had a value in both codes.", "warnings": ["Some of these results are doubtful; see the notes after them."], "errors_from_the_lines_bend_and_any_leak_alone": {"permittivity": 0.02, "inverse_capacitance_m2_per_F": 0.2}, "electronic_permittivity": 3.92, "inverse_interface_capacitance_m2_per_F": 0.4, "added_oxide_thickness_A": 0.1, "notes_on_the_results": {"warnings": ["The gate stack's results may be far off because 0.2% of the carriers leaked into the film. Try fewer carriers or a smaller smearing width. If the film atoms closest to the channel are conducting, move dielectric_boundary past them."]}}, "bulk_crystal": {"method": "The dielectric response of the film's bulk crystal in r²SCAN+rVV10, along the film's normal, at 0 K and in a fixed cell", "program": "our DFT code", "known_error": "Against measurements, the electronic value was 5% too high on average (41 crystals). The static one was a median of 5% off (43), but up to 60% too high where a mode is soft, and over three times too high in rutile.", "pressure_at_this_lattice_GPa": -1.0, "static_permittivity": 10.5, "electronic_permittivity": 3.87}, "structure": {"about": "As relaxed above. The first 77 atoms are the film's.", "cell_in_the_plane_A": [[5.885, 0.0], [0.0, 5.885]], "symbols": "O Ga O Zn O O Ga Ga O O Zn O O Ga Ga O O Zn O O Ga Ga O O Zn O O Ga Ga O O Zn O O Ga Ga O O Zn O O Ga Ga O O Zn O O Ga Ga O O Zn O O Ga Ga O O Zn O O Ga Ga O O Zn O O Ga Ga O O Zn O Ga O N W N W N W N W N W N W N W N W N W N W N W N W N W N W N W N W", "positions_A": "4.01 0.22 39.53; 2.65 1.18 39.08; 1.28 2.25 39.16; 5.09 -0.11 38.05; 2.68 4.05 37.20; 2.77 1.42 37.14; 1.18 2.82 37.35; 4.06 2.83 36.89; 5.55 1.51 37.00; 5.57 4.15 37.11; 2.71 5.64 36.07; 4.33 2.83 35.02; 1.09 2.82 35.19; -0.19 4.28 35.03; -0.20 1.35 35.04; 1.11 5.75 34.95; 4.34 5.73 34.95; 2.65 2.81 33.99; -0.21 1.20 33.06; -0.21 4.42 33.04; 4.20 -0.14 32.97; 1.25 -0.13 32.95; 2.72 4.42 32.87; 2.72 1.20 32.87; -0.22 2.81 31.93; 1.39 -0.13 30.97; 4.06 -0.13 30.99; 2.73 1.34 30.89; 2.72 4.28 30.89; 4.06 2.81 30.80; 1.39 2.81 30.80; -0.22 -0.13 29.85; 2.73 4.15 28.91; 2.73 1.48 28.91; 1.25 2.81 28.82; 4.20 2.81 28.81; -0.22 1.48 28.72; -0.22 4.14 28.72; 2.73 -0.13 27.78; 4.33 2.81 26.83; 1.12 2.81 26.83; -0.22 4.28 26.74; -0.22 1.34 26.74; 1.12 -0.13 26.65; 4.33 -0.13 26.65; 2.73 2.81 25.70; -0.22 1.20 24.76; -0.22 4.42 24.76; 4.20 -0.13 24.67; 1.26 -0.13 24.67; 2.73 4.42 24.58; 2.73 1.20 24.57; -0.22 2.81 23.63; 1.39 -0.14 22.69; 4.06 -0.13 22.69; 2.73 1.33 22.58; 2.73 4.29 22.59; 4.06 2.81 22.50; 1.40 2.82 22.50; 5.67 5.72 21.57; 2.73 4.17 20.59; 2.72 1.46 20.60; 1.25 2.84 20.55; 4.20 2.81 20.52; -0.20 1.46 20.47; 5.66 4.15 20.41; 2.81 -0.12 19.40; 4.33 2.74 18.55; 1.09 2.80 18.62; 5.65 4.26 18.36; -0.17 1.26 18.55; 1.17 5.72 18.12; 4.45 -0.14 18.32; 2.74 3.00 17.49; 5.64 3.62 16.45; 1.69 -0.09 16.15; 1.70 1.77 16.32; 4.63 0.18 6.00; 0.22 1.28 6.70; 0.21 3.46 7.11; 1.69 4.89 7.72; 4.63 1.34 8.32; 0.22 2.79 9.06; 0.21 4.93 9.37; 1.70 0.48 10.19; 4.63 2.76 10.66; 0.22 4.29 11.47; 0.24 0.58 11.72; 1.71 1.98 12.64; 4.63 4.22 13.01; 0.24 5.68 13.81; 0.25 1.91 14.09; 1.63 3.35 15.13; 1.69 0.18 6.00; 3.16 1.28 6.70; 3.16 3.46 7.11; 4.63 4.89 7.72; 1.69 1.34 8.32; 3.15 2.79 9.06; 3.16 4.93 9.38; 4.64 0.53 10.21; 1.68 2.88 10.72; 3.15 4.27 11.46; 3.17 0.55 11.77; 4.64 1.98 12.68; 1.71 4.25 13.15; 3.22 5.68 13.87; 3.23 1.98 14.17; 4.45 3.59 15.01"}, "notes_on_the_results": {"warnings": ["At the interface, 1 O of the film's atoms lost at least half of their bonds within it."]}, "run_times": ["structure search with the learned potential PET-MAD and D3 (109 atoms): 256 s on 16 vCPUs (Intel Xeon).", "r²SCAN+rVV10 relaxation of the stack in our DFT code (109 atoms): 641 s on 16 vCPUs (AMD EPYC).", "r²SCAN+rVV10 gating of the stack with frozen ions in our DFT code, 2 runs (109 atoms): 648 to 694 s each on 16 vCPUs (AMD EPYC).", "r²SCAN+rVV10 gating of the stack with relaxed ions in our DFT code (109 atoms): 1,458 s on 32 vCPUs (AMD EPYC).", "r²SCAN+rVV10 dielectric response of the bulk crystal in our DFT code (14 atoms): 44 s on 16 vCPUs (AMD EPYC)."]}